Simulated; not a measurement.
{"material": "amorphous Mo₄₂Cu₂₄Ta₂₁Al₁₃", "family": "amorphous metals", "design": {"base": "Mo", "second": "Al", "second_percent": 13, "third": "Ta", "third_percent": 21, "fourth": "Cu", "fourth_percent": 24}, "nominal_atomic_percent": {"Al": 13.0, "Cu": 24.0, "Mo": 42.0, "Ta": 21.0}, "method": "One cell of this glass, which learned potentials quenched from the melt and DFT then relaxed. One cell's values scatter about the glass's. So fast a quench leaves more disorder than a real glass has, and the composition may really crystallise or unmix. VASP then calculated the cells in r²SCAN at one k-point, without spin. A cell counts as relaxed if no force is over 0.15 eV/Å. For the moduli, our DFT code relaxed the atoms of this cell further, to a tolerance of 0.01 eV/Å, in r²SCAN at one k-point, at VASP's volume and with spin treated as in VASP. No atom moved by more than 0.04 Å. Our DFT code then relaxed the atoms again under each of six strains, at ±1%. A cell gives no moduli if an atom then moves by over 0.15 Å. One k-point is coarse for a metal, so a finer mesh could move the moduli either way. The moduli are Voigt's averages, an upper bound. Neighbours are counted within the mean of their solid-angle shells, and their means are over the atoms. The mean bond length averages each kind of bond's median. The formation energy is from the elements' crystals and molecules, whose runs had their own cutoff and k-meshes, with no correction.", "check_against_measurements": {"summary": "Against measurements on amorphous metals, this method's mean error, and its root-mean-square error in a change, were: density 3% high and 9% (31 cases); Young's modulus 9% low and 17% (58 cases, and 2 with no value). Over amorphous materials of all sorts, they were 1% high and 2% for 50 bond lengths, and 1% high and 13% for 53 coordination numbers. No formation energy or thermal conductivity was compared. Magnetisations were compared almost only for alloys rich in Fe, Co and Ni. The spins start parallel, so a dilute alloy can keep a moment here and really be no ferromagnet, as Co₄₅Y₅₅ did, with 0.12 T. Moduli for which DFT relaxed the atoms under strain, as here, weren't compared with measurements. In those that were, a learned potential proposed how the atoms shift, which relaxes them less fully, and so gives stiffer values. So this record's method is probably further below measured moduli, on average, than that comparison shows.", "properties": {"density": {"bar": "missed, with an error in a change of 9%, against a bar of 5.5% and 80% for predicting no change", "least_change_taken_as_resolved": "10%"}, "Young's modulus": {"bar": "unchecked", "least_change_taken_as_resolved": "22%"}}}, "atoms_in_the_cell": {"Al": 13, "Cu": 24, "Mo": 42, "Ta": 21}, "density_g_per_cm3": 10.487, "youngs_modulus_gpa": 120.572, "mean_coordination": 12.4, "mean_bond_length_angstrom": 2.799, "formation_energy_ev_per_atom": 0.129, "bulk_modulus_gpa": 188.25, "shear_modulus_gpa": 43.27, "failures": [], "structure_from_the_learned_potential": {"cubic_cell_side_angstrom": 11.542, "positions_angstrom": {"Al": [[5.782, 8.868, 2.783], [10.509, 3.2, 10.765], [4.588, 6.028, 10.848], [3.124, 1.926, 7.56], [6.977, 3.177, 2.074], [8.832, 10.612, 2.084], [8.163, 3.088, 7.827], [10.304, 6.432, 4.912], [1.32, 5.951, 1.423], [7.494, 0.501, 8.147], [3.197, 4.985, 3.205], [6.583, 0.417, 5.419], [8.171, 7.059, 8.183]], "Cu": [[5.191, 2.059, 4.122], [1.502, 8.041, 8.315], [10.366, 8.996, 1.145], [3.299, 4.64, 0.715], [1.341, 3.779, 10.879], [11.163, 5.565, 11.192], [0.528, 5.714, 8.896], [0.122, 8.361, 6.159], [7.458, 0.904, 3.029], [10.272, 5.794, 7.252], [10.859, 3.423, 8.195], [11.234, 3.958, 1.502], [10.615, 7.937, 8.426], [8.103, 9.477, 11.372], [1.98, 3.149, 2.188], [9.169, 8.17, 6.261], [5.514, 3.87, 11.47], [6.654, 10.599, 1.285], [2.147, 6.088, 10.656], [7.847, 0.302, 10.668], [5.278, 11.319, 3.222], [9.306, 1.406, 6.62], [1.585, 3.685, 7.638], [4.494, 3.067, 2.139]], "Mo": [[7.253, 7.328, 4.544], [9.591, 2.741, 3.147], [7.016, 9.515, 7.118], [7.282, 6.088, 10.871], [7.947, 5.16, 6.198], [9.37, 7.403, 10.776], [4.98, 0.009, 7.434], [3.631, 3.871, 9.371], [0.377, 1.586, 0.799], [9.187, 1.571, 0.956], [2.066, 10.805, 7.186], [5.941, 7.761, 9.32], [3.564, 7.41, 1.592], [3.447, 0.481, 5.266], [1.316, 7.338, 3.882], [4.027, 10.445, 0.918], [3.338, 9.547, 3.559], [5.61, 2.681, 6.757], [10.452, 6.59, 2.126], [1.567, 10.894, 0.021], [5.435, 1.912, 9.531], [8.78, 9.756, 8.937], [8.845, 4.837, 0.861], [5.67, 6.989, 6.686], [9.846, 0.432, 4.359], [7.86, 9.868, 4.464], [5.597, 1.165, 0.431], [5.886, 5.968, 1.998], [8.547, 5.116, 3.418], [7.722, 2.818, 5.017], [5.155, 9.56, 5.356], [9.149, 4.957, 9.424], [3.485, 6.405, 8.412], [0.532, 1.271, 6.594], [11.376, 11.182, 2.302], [0.508, 4.663, 3.797], [2.39, 3.046, 5.013], [1.425, 9.05, 1.853], [0.428, 10.329, 9.076], [9.864, 1.18, 9.159], [5.759, 8.276, 0.256], [0.6, 1.73, 3.984]], "Ta": [[1.163, 5.755, 6.208], [10.225, 10.534, 6.753], [10.337, 8.98, 3.813], [3.848, 4.813, 6.415], [7.741, 2.949, 10.616], [4.131, 9.136, 8.008], [4.46, 7.015, 4.22], [0.921, 1.44, 9.466], [3.161, 1.995, 0.062], [8.122, 7.744, 1.889], [2.757, 8.089, 5.987], [0.42, 8.048, 10.861], [5.855, 4.638, 4.42], [1.033, 10.475, 4.686], [3.234, 8.567, 10.581], [2.705, 0.58, 2.57], [6.136, 4.825, 8.644], [10.345, 10.956, 11.013], [5.907, 10.418, 9.938], [10.519, 3.585, 5.602], [3.362, 11.488, 9.664]]}}, "structure_relaxed_by_dft": {"cubic_cell_side_angstrom": 11.54, "positions_angstrom": {"Al": [[5.771, 8.811, 2.824], [10.513, 3.2, 10.719], [4.575, 6.015, 10.806], [3.094, 1.882, 7.502], [7.022, 3.203, 2.061], [8.814, 10.629, 2.084], [8.175, 3.071, 7.825], [10.321, 6.457, 4.903], [1.323, 5.93, 1.384], [7.499, 0.497, 8.154], [3.183, 4.981, 3.225], [6.708, 0.4, 5.412], [8.168, 7.089, 8.153]], "Cu": [[5.11, 2.05, 4.221], [1.513, 7.986, 8.277], [10.333, 8.98, 1.151], [3.34, 4.668, 0.746], [1.343, 3.784, 10.923], [11.123, 5.556, 11.151], [0.552, 5.66, 8.841], [0.09, 8.343, 6.152], [7.453, 0.923, 3.0], [10.314, 5.753, 7.194], [10.829, 3.423, 8.177], [11.221, 3.933, 1.471], [10.627, 7.895, 8.427], [8.091, 9.472, 11.417], [1.993, 3.207, 2.154], [9.158, 8.147, 6.24], [5.531, 3.89, 11.49], [6.619, 10.563, 1.311], [2.157, 6.054, 10.599], [7.851, 0.276, 10.672], [5.299, 11.329, 3.229], [9.357, 1.448, 6.657], [1.541, 3.686, 7.56], [4.547, 3.059, 2.164]], "Mo": [[7.187, 7.256, 4.564], [9.64, 2.649, 3.169], [7.04, 9.543, 7.163], [7.268, 6.098, 10.888], [7.899, 5.155, 6.241], [9.36, 7.431, 10.768], [4.991, 11.527, 7.368], [3.607, 3.77, 9.374], [0.399, 1.599, 0.801], [9.21, 1.602, 0.933], [1.932, 10.866, 7.26], [5.957, 7.782, 9.339], [3.53, 7.428, 1.626], [3.379, 0.3, 5.238], [1.298, 7.414, 3.82], [4.019, 10.453, 0.926], [3.329, 9.579, 3.504], [5.656, 2.605, 6.841], [10.471, 6.565, 2.096], [1.596, 10.9, 0.015], [5.476, 1.922, 9.532], [8.809, 9.731, 8.968], [8.86, 4.871, 0.847], [5.601, 7.012, 6.735], [9.745, 0.363, 4.445], [7.874, 9.8, 4.47], [5.631, 1.168, 0.468], [5.832, 5.965, 2.015], [8.595, 5.069, 3.449], [7.7, 2.834, 4.991], [5.25, 9.511, 5.325], [9.089, 4.971, 9.401], [3.496, 6.401, 8.37], [0.514, 1.282, 6.555], [11.346, 11.224, 2.299], [0.484, 4.709, 3.772], [2.37, 3.038, 4.992], [1.372, 9.077, 1.826], [0.445, 10.269, 9.189], [9.852, 1.149, 9.155], [5.745, 8.231, 0.304], [0.583, 1.805, 3.879]], "Ta": [[1.342, 5.804, 6.061], [10.157, 10.523, 6.755], [10.342, 8.995, 3.789], [3.918, 4.649, 6.49], [7.758, 2.932, 10.61], [4.111, 9.192, 8.042], [4.358, 7.0, 4.307], [0.926, 1.438, 9.42], [3.216, 2.033, 0.049], [8.104, 7.718, 1.936], [2.71, 8.454, 5.9], [0.426, 8.006, 10.865], [5.839, 4.663, 4.423], [0.971, 10.552, 4.685], [3.272, 8.552, 10.597], [2.731, 0.674, 2.565], [6.17, 4.839, 8.627], [10.333, 10.961, 11.063], [5.877, 10.399, 9.971], [10.538, 3.582, 5.551], [3.385, 11.52, 9.667]]}}, "run_times": ["tight r²SCAN relaxation in our DFT code, 6 runs (100 atoms): 47 to 117 s each on 16 vCPUs (AMD EPYC, Intel Xeon).", "r²SCAN relaxations in our DFT code at a strain of each sign, 35 runs (100 atoms): 73 to 301 s each on 16 vCPUs (AMD EPYC, Intel Xeon)."]}